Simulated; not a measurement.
{"formula": "SrCuW2O8", "space_group": "P-1", "property": "magnetic ordering temperature, exchange couplings and magnons", "method": {"name": "r²SCAN+U (U = 3 eV on Cu and 3 eV on W) fit to collinear orders' energies, with a classical Monte Carlo", "program": "The DFT code and UppASD 6.0.2", "known_error": "Our tests had too few crystals with such spins to give its error."}, "notes": ["The couplings are from the energies of collinear orders, with the relaxed crystal held. 14 runs were made, in cells of up to 24 atoms. The k-meshes have 30 to 36 points.", "They are fitted to E = −Σ J e·e over pairs of unit vectors, so a positive J favours parallel spins. There are 7 couplings, out to 8.1 Å, which take in those of longer bonds. They have as many terms as there are energies, so nothing tests the fit.", "The magnons are from linear spin-wave theory without anisotropy.", "Without a U, this fit gave KCuF₃ five times its measured temperature, so with spins on Cu its temperatures may be far too high.", "The Curie–Weiss temperature is much rougher than an ordering temperature, and can have the wrong sign where couplings compete.", "A coupling's neighbours are the number of such pairs that an atom of its first site has, on average.", "With the same couplings, quantum spins S would have mean-field and Curie–Weiss temperatures (S + 1)/S times as large as these classical ones.", "With a U the couplings and magnons may still be too strong. Classical spins order too low, which can hide that in the temperature.", "The values leave out spin–orbit coupling.", "The remaining notes are on the crystal's structure and ground state.", "In our tests on ten oxides and oxychlorides of divalent Cu, the gap in r²SCAN with a U missed measured ones by 0.4 eV on average, and was from 1.0 too narrow to 0.4 too wide.", "r²SCAN+U can choose the wrong magnetic order, or give one to a crystal that really has none."], "caution": "Some of these results are doubtful; see the notes after them.", "values": {"neel_temperature_K": 8.6, "mean_field_temperature_K": 32, "curie_weiss_temperature_K": -41, "model_keeps_the_order": true, "magnon_bandwidth_meV": 19, "fastest_magnon_speed_km_per_s": 16, "slowest_magnon_speed_km_per_s": 1.1, "mean_spins_with_what_they_induce_μB": {"Cu": 1.0}, "chief_couplings": [{"pair": "Cu–Cu", "distance_Å": 4.87, "neighbours": 2, "spins": "opposed", "J_meV": -0.89}, {"pair": "Cu–Cu", "distance_Å": 5.9, "neighbours": 2, "spins": "parallel", "J_meV": -0.62}, {"pair": "Cu–Cu", "distance_Å": 6.11, "neighbours": 2, "spins": "opposed", "J_meV": -3.8}, {"pair": "Cu–Cu", "distance_Å": 6.52, "neighbours": 2, "spins": "parallel", "J_meV": 0.0}, {"pair": "Cu–Cu", "distance_Å": 7.26, "neighbours": 2, "spins": "parallel", "J_meV": 0.0}, {"pair": "Cu–Cu", "distance_Å": 7.41, "neighbours": 2, "spins": "opposed", "J_meV": -0.01}, {"pair": "Cu–Cu", "distance_Å": 8.11, "neighbours": 2, "spins": "opposed", "J_meV": -0.01}]}, "structure": {"cell": {"a": 4.865, "b": 5.901, "c": 6.516, "alpha": 71.41, "beta": 90.37, "gamma": 68.4}, "sites": [["Sr", "1a", 0, 0, 0], ["Cu", "1f", 0.5, 0, 0.5], ["W", "2i", 0.249, 0.5253, 0.6591], ["O", "2i", 0.1599, 0.3001, 0.4843], ["O", "2i", 0.2107, 0.3313, 0.9146], ["O", "2i", 0.2947, 0.7914, 0.7151], ["O", "2i", 0.3575, 0.6968, 0.3372]], "relaxed_in": "r²SCAN+U (U = 3 eV on Cu and 3 eV on W)", "starting_structure": "a calculated one from the Alexandria database"}, "ground_state": {"method": "r²SCAN+U", "program": "dft", "energy_above_hull_meV_per_atom": 46, "magnetic_order": "antiferromagnetic"}, "notes_on_the_results": {"notes": ["All of one atom's couplings add up to: Cu +8.19 meV. In such a sum each counts as positive where it favours this order. In the model, parallel spins lie 9.4 meV per spin above this order, with the structure held.", "In the model this order is stable against every small turn, so no spiral, canting or other order lies lower.", "In one direction its order has next to no stiffness, since its layers or chains are hardly coupled or since couplings cancel, and a lone layer or chain of such spins never quite orders. So the Monte Carlo's figure is only an estimate: the temperature at which the order spreads across the finite sample that was simulated, or across one of its layers. Whether and where the real crystal orders would depend on its anisotropy and on quantum fluctuations, which are left out."]}, "run_times": {"this_property": ["r²SCAN+U single point, 14 runs (24 atoms, spin-polarised): from 11 s (36 k-points) to 17 s (30 k-points) on 16 vCPUs (AMD EPYC), summing to 3.2 min.", "UppASD, classical Heisenberg Monte Carlo temperature scan with the model's ground state and spin waves (2 spins and 14 couplings per cell, supercells of some thousands of spins): 27 s on 16 vCPUs (AMD EPYC).", "Together these used 58 vCPU-minutes."]}}